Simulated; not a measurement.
{"formula": "Sr2MnGe2O7", "space_group": "P-42_1m", "property": "shifts of the vibrations at Γ with pressure", "method": {"name": "harmonic modes at Γ, from force constants by displacements in r²SCAN+U, in cells with 2% less and more volume, with the shape and atoms relaxed, in the same magnetic order", "program": "The DFT code, with our own scripts for the modes and their slopes", "known_error": "We haven't tested a magnet's slopes against measurement, but in 14 insulators without moments, half of 62 measured slopes, all under 10 cm⁻¹ per GPa, were met within 0.4."}, "notes": ["A Grüneisen parameter is −d ln ν/d ln V, and a slope is that times the frequency over the bulk modulus, both at zero pressure and 0 K.", "In our tests, two codes' Grüneisen parameters differed by up to 0.15 for lines above 170 cm⁻¹, and mostly by up to 0.4 for those from 90 to 150, and none under 90 was compared. For a line near 90 cm⁻¹ that pressure softens fast, they were −5.9 and −4.4.", "Polar modes are taken at their transverse frequencies.", "The remaining notes are on the crystal's structure and ground state.", "In our tests on oxides of divalent Mn or Ni, the gap in r²SCAN with a U was mostly too narrow, by up to 1.8 eV.", "r²SCAN+U can choose the wrong magnetic order, or give one to a crystal that really has none."], "values": {"highest_mode_slope_cm-1_per_GPa": 9.0, "highest_mode_gruneisen_parameter": 0.84, "least_gruneisen_parameter_of_modes_from_50_cm-1": 0.0, "modes": [{"frequency_cm-1": 59, "symmetry": "A2", "allowed_in": "neither Raman nor infrared", "gruneisen_parameter": 10.8, "slope_cm-1_per_GPa": 7.9, "kinetic_energy_and_motion": "Sr 63%, O 31%"}, {"frequency_cm-1": 60, "symmetry": "B1", "allowed_in": "Raman", "gruneisen_parameter": 2.6, "slope_cm-1_per_GPa": 2.0, "kinetic_energy_and_motion": "Sr 85%"}, {"frequency_cm-1": 60, "symmetry": "E", "allowed_in": "Raman and infrared", "gruneisen_parameter": 3.5, "slope_cm-1_per_GPa": 2.6, "kinetic_energy_and_motion": "Sr 38%, O 36%, Ge 15%"}, {"frequency_cm-1": 96, "symmetry": "E", "allowed_in": "Raman and infrared", "gruneisen_parameter": 2.2, "slope_cm-1_per_GPa": 2.6, "kinetic_energy_and_motion": "Sr 38%, Ge 28%, O 22%"}, {"frequency_cm-1": 98, "symmetry": "A1", "allowed_in": "Raman", "gruneisen_parameter": 3.6, "slope_cm-1_per_GPa": 4.4, "kinetic_energy_and_motion": "Sr 98%"}, {"frequency_cm-1": 105, "symmetry": "B1", "allowed_in": "Raman", "gruneisen_parameter": 1.5, "slope_cm-1_per_GPa": 2.0, "kinetic_energy_and_motion": "Ge 36%, O 32%, Mn 22%; turns Ge₂O₇ groups"}, {"frequency_cm-1": 108, "symmetry": "E", "allowed_in": "Raman and infrared", "gruneisen_parameter": 1.5, "slope_cm-1_per_GPa": 2.0, "kinetic_energy_and_motion": "Sr 43%, Ge 30%"}, {"frequency_cm-1": 109, "symmetry": "E", "allowed_in": "Raman and infrared", "gruneisen_parameter": 1.5, "slope_cm-1_per_GPa": 2.0, "kinetic_energy_and_motion": "Sr 68%"}, {"frequency_cm-1": 128, "symmetry": "E", "allowed_in": "Raman and infrared", "gruneisen_parameter": 0.9, "slope_cm-1_per_GPa": 1.4, "kinetic_energy_and_motion": "O 73%, Ge 20%"}, {"frequency_cm-1": 130, "symmetry": "B1", "allowed_in": "Raman", "gruneisen_parameter": 0.6, "slope_cm-1_per_GPa": 0.9, "kinetic_energy_and_motion": "Mn 49%, O 38%"}, {"frequency_cm-1": 131, "symmetry": "A1", "allowed_in": "Raman", "gruneisen_parameter": 0.8, "slope_cm-1_per_GPa": 1.3, "kinetic_energy_and_motion": "Sr 45%, Ge 32%, O 23%"}, {"frequency_cm-1": 135, "symmetry": "B2", "allowed_in": "Raman and infrared", "gruneisen_parameter": 1.6, "slope_cm-1_per_GPa": 2.8, "kinetic_energy_and_motion": "Sr 64%, Mn 21%"}, {"frequency_cm-1": 139, "symmetry": "A2", "allowed_in": "neither Raman nor infrared", "gruneisen_parameter": 0.0, "slope_cm-1_per_GPa": 0.1, "kinetic_energy_and_motion": "Ge 39%, Sr 32%, O 29%; turns Ge₂O₇ groups"}, {"frequency_cm-1": 149, "symmetry": "A1", "allowed_in": "Raman", "gruneisen_parameter": 1.3, "slope_cm-1_per_GPa": 2.4, "kinetic_energy_and_motion": "Ge 48%, Sr 27%, O 26%; shifts Ge₂O₇ groups"}, {"frequency_cm-1": 149, "symmetry": "B2", "allowed_in": "Raman and infrared", "gruneisen_parameter": 0.7, "slope_cm-1_per_GPa": 1.4, "kinetic_energy_and_motion": "Mn 48%, Sr 26%"}, {"frequency_cm-1": 168, "symmetry": "E", "allowed_in": "Raman and infrared", "gruneisen_parameter": 1.0, "slope_cm-1_per_GPa": 2.0, "kinetic_energy_and_motion": "O 43%, Mn 30%"}, {"frequency_cm-1": 186, "symmetry": "E", "allowed_in": "Raman and infrared", "gruneisen_parameter": 2.05, "slope_cm-1_per_GPa": 4.7, "kinetic_energy_and_motion": "Sr 54%, O 36%"}, {"frequency_cm-1": 199, "symmetry": "B2", "allowed_in": "Raman and infrared", "gruneisen_parameter": 1.69, "slope_cm-1_per_GPa": 4.2, "kinetic_energy_and_motion": "Sr 61%, Ge 17%, O 17%"}, {"frequency_cm-1": 204, "symmetry": "A1", "allowed_in": "Raman", "gruneisen_parameter": 2.12, "slope_cm-1_per_GPa": 5.4, "kinetic_energy_and_motion": "O 47%, Sr 27%, Ge 25%; bends Ge₂O₇ groups"}, {"frequency_cm-1": 205, "symmetry": "A2", "allowed_in": "neither Raman nor infrared", "gruneisen_parameter": 1.21, "slope_cm-1_per_GPa": 3.1, "kinetic_energy_and_motion": "O 97%; bends Ge₂O₇ groups"}, {"frequency_cm-1": 210, "symmetry": "B1", "allowed_in": "Raman", "gruneisen_parameter": 0.91, "slope_cm-1_per_GPa": 2.4, "kinetic_energy_and_motion": "O 99%; bends Ge₂O₇ groups"}, {"frequency_cm-1": 214, "symmetry": "B2", "allowed_in": "Raman and infrared", "gruneisen_parameter": 1.09, "slope_cm-1_per_GPa": 2.9, "kinetic_energy_and_motion": "O 53%, Ge 43%; bends Ge₂O₇ groups"}, {"frequency_cm-1": 222, "symmetry": "E", "allowed_in": "Raman and infrared", "gruneisen_parameter": 0.77, "slope_cm-1_per_GPa": 2.1, "kinetic_energy_and_motion": "Mn 44%, Ge 29%, O 25%"}, {"frequency_cm-1": 238, "symmetry": "E", "allowed_in": "Raman and infrared", "gruneisen_parameter": 0.96, "slope_cm-1_per_GPa": 2.8, "kinetic_energy_and_motion": "O 78%, Mn 16%; bends Ge₂O₇ groups"}, {"frequency_cm-1": 252, "symmetry": "A1", "allowed_in": "Raman", "gruneisen_parameter": 0.84, "slope_cm-1_per_GPa": 2.6, "kinetic_energy_and_motion": "O 97%; bends Ge₂O₇ groups"}, {"frequency_cm-1": 269, "symmetry": "E", "allowed_in": "Raman and infrared", "gruneisen_parameter": 0.25, "slope_cm-1_per_GPa": 0.8, "kinetic_energy_and_motion": "O 70%, Mn 16%; bends Ge₂O₇ groups"}, {"frequency_cm-1": 274, "symmetry": "B2", "allowed_in": "Raman and infrared", "gruneisen_parameter": 1.03, "slope_cm-1_per_GPa": 3.5, "kinetic_energy_and_motion": "O 73%, Ge 19%; bends Ge₂O₇ groups"}, {"frequency_cm-1": 297, "symmetry": "B1", "allowed_in": "Raman", "gruneisen_parameter": 0.16, "slope_cm-1_per_GPa": 0.6, "kinetic_energy_and_motion": "O 67%, Ge 32%; bends Ge₂O₇ groups"}, {"frequency_cm-1": 304, "symmetry": "A2", "allowed_in": "neither Raman nor infrared", "gruneisen_parameter": 0.28, "slope_cm-1_per_GPa": 1.1, "kinetic_energy_and_motion": "O 63%, Ge 33%; bends Ge₂O₇ groups"}, {"frequency_cm-1": 309, "symmetry": "E", "allowed_in": "Raman and infrared", "gruneisen_parameter": 0.45, "slope_cm-1_per_GPa": 1.7, "kinetic_energy_and_motion": "O 75%, Ge 24%; bends Ge₂O₇ groups"}, {"frequency_cm-1": 359, "symmetry": "A1", "allowed_in": "Raman", "gruneisen_parameter": 0.33, "slope_cm-1_per_GPa": 1.5, "kinetic_energy_and_motion": "O 66%, Ge 33%; bends Ge₂O₇ groups"}, {"frequency_cm-1": 394, "symmetry": "E", "allowed_in": "Raman and infrared", "gruneisen_parameter": 0.62, "slope_cm-1_per_GPa": 3.0, "kinetic_energy_and_motion": "O 91%; bends Ge₂O₇ groups"}, {"frequency_cm-1": 401, "symmetry": "B2", "allowed_in": "Raman and infrared", "gruneisen_parameter": 0.7, "slope_cm-1_per_GPa": 3.5, "kinetic_energy_and_motion": "O 88%; bends Ge₂O₇ groups"}, {"frequency_cm-1": 413, "symmetry": "B1", "allowed_in": "Raman", "gruneisen_parameter": 1.73, "slope_cm-1_per_GPa": 8.9, "kinetic_energy_and_motion": "O 76%, Mn 20%; bends Ge₂O₇ groups"}, {"frequency_cm-1": 437, "symmetry": "E", "allowed_in": "Raman and infrared", "gruneisen_parameter": 1.43, "slope_cm-1_per_GPa": 7.8, "kinetic_energy_and_motion": "O 72%, Mn 20%; stretches Mn–O"}, {"frequency_cm-1": 442, "symmetry": "A2", "allowed_in": "neither Raman nor infrared", "gruneisen_parameter": 1.19, "slope_cm-1_per_GPa": 6.6, "kinetic_energy_and_motion": "O 98%; bends Ge₂O₇ groups"}, {"frequency_cm-1": 463, "symmetry": "A1", "allowed_in": "Raman", "gruneisen_parameter": 0.95, "slope_cm-1_per_GPa": 5.5, "kinetic_energy_and_motion": "O 81%, Ge 18%"}, {"frequency_cm-1": 476, "symmetry": "B2", "allowed_in": "Raman and infrared", "gruneisen_parameter": 0.99, "slope_cm-1_per_GPa": 5.9, "kinetic_energy_and_motion": "O 71%, Ge 21%; bends Ge₂O₇ groups"}, {"frequency_cm-1": 486, "symmetry": "E", "allowed_in": "Raman and infrared", "gruneisen_parameter": 1.06, "slope_cm-1_per_GPa": 6.4, "kinetic_energy_and_motion": "O 78%; bends Ge₂O₇ groups"}, {"frequency_cm-1": 503, "symmetry": "B2", "allowed_in": "Raman and infrared", "gruneisen_parameter": 0.65, "slope_cm-1_per_GPa": 4.1, "kinetic_energy_and_motion": "O 74%, Ge 24%; stretches Ge–O symmetrically"}, {"frequency_cm-1": 514, "symmetry": "A1", "allowed_in": "Raman", "gruneisen_parameter": 0.7, "slope_cm-1_per_GPa": 4.5, "kinetic_energy_and_motion": "O 81%, Ge 19%"}, {"frequency_cm-1": 710, "symmetry": "E", "allowed_in": "Raman and infrared", "gruneisen_parameter": 0.52, "slope_cm-1_per_GPa": 4.6, "kinetic_energy_and_motion": "O 91%; stretches Ge–O"}, {"frequency_cm-1": 712, "symmetry": "E", "allowed_in": "Raman and infrared", "gruneisen_parameter": 0.46, "slope_cm-1_per_GPa": 4.1, "kinetic_energy_and_motion": "O 83%, Ge 17%; stretches Ge–O antisymmetrically"}, {"frequency_cm-1": 718, "symmetry": "B1", "allowed_in": "Raman", "gruneisen_parameter": 0.47, "slope_cm-1_per_GPa": 4.2, "kinetic_energy_and_motion": "O 84%, Ge 16%; stretches Ge–O antisymmetrically"}, {"frequency_cm-1": 765, "symmetry": "B2", "allowed_in": "Raman and infrared", "gruneisen_parameter": 0.42, "slope_cm-1_per_GPa": 4.0, "kinetic_energy_and_motion": "O 95%; stretches Ge–O symmetrically"}, {"frequency_cm-1": 767, "symmetry": "A1", "allowed_in": "Raman", "gruneisen_parameter": 0.42, "slope_cm-1_per_GPa": 4.0, "kinetic_energy_and_motion": "O 95%; stretches Ge–O symmetrically"}, {"frequency_cm-1": 770, "symmetry": "E", "allowed_in": "Raman and infrared", "gruneisen_parameter": 0.55, "slope_cm-1_per_GPa": 5.3, "kinetic_energy_and_motion": "O 82%, Ge 18%; stretches Ge–O antisymmetrically"}, {"frequency_cm-1": 781, "symmetry": "B2", "allowed_in": "Raman and infrared", "gruneisen_parameter": 0.53, "slope_cm-1_per_GPa": 5.1, "kinetic_energy_and_motion": "O 79%, Ge 20%; stretches Ge–O antisymmetrically"}, {"frequency_cm-1": 782, "symmetry": "A2", "allowed_in": "neither Raman nor infrared", "gruneisen_parameter": 0.43, "slope_cm-1_per_GPa": 4.2, "kinetic_energy_and_motion": "O 83%, Ge 17%; stretches Ge–O antisymmetrically"}, {"frequency_cm-1": 789, "symmetry": "A1", "allowed_in": "Raman", "gruneisen_parameter": 0.53, "slope_cm-1_per_GPa": 5.2, "kinetic_energy_and_motion": "O 82%, Ge 18%; stretches Ge–O antisymmetrically"}, {"frequency_cm-1": 856, "symmetry": "E", "allowed_in": "Raman and infrared", "gruneisen_parameter": 0.84, "slope_cm-1_per_GPa": 9.0, "kinetic_energy_and_motion": "O 95%; stretches Ge–O antisymmetrically"}], "bulk_modulus_GPa": 80, "percent_change_of_axes_for_1_percent_of_volume": {"a": 0.32, "c": 0.37}}, "structure": {"cell": {"a": 8.294, "c": 5.32}, "sites": [["Sr", "4e", 0.1661, 0.6661, 0.4939], ["Mn", "2a", 0, 0, 0], ["Ge", "4e", 0.359, 0.859, 0.0565], ["O", "2c", 0, 0.5, 0.8127], ["O", "4e", 0.3614, 0.8614, 0.7327], ["O", "8f", 0.0806, 0.1843, 0.7835]], "relaxed_in": "r²SCAN+U (U = 1.7 eV on Mn)", "starting_structure": "a calculated one from the Materials Project"}, "ground_state": {"method": "r²SCAN+U", "program": "dft", "energy_above_hull_meV_per_atom": 0, "magnetic_order": "antiferromagnetic"}, "notes_on_the_results": {"notes": ["A separate calculation of its harmonic spectrum, by frozen waves, found no imaginary mode at its own wavevectors."]}, "run_times": {"this_property": ["r²SCAN+U relaxation in a fixed cell, 5 runs (24 atoms, 175 k-points, spin-polarised): from 57 s (3 steps) to 1.8 min (5 steps) on 16 vCPUs (AMD EPYC), summing to 6.8 min.", "r²SCAN+U finite-difference Γ-point phonons with their ground state, 3 runs (24 atoms, 54 k-points, spin-polarised): 8.8 to 9.9 min each on 16 vCPUs (AMD EPYC), summing to 28 min.", "Together these used 9.3 vCPU-hours."]}}